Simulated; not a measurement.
{"series": "A molecule breaks one of a surface atom's bonds (the proton's relay: none; the surface: Ge(110), with one H on each top Ge atom; the site: 1; the bond: to *Ge (a back bond); the atom's end groups: (OH); the atom's bonds to the solid: 3)", "what_changes": "the etchant", "about": "These values are gathered from the members' own records, and the series may have further members that aren't given here. A pair of members is compared in the methods that have both. The methods disagree on it if two put it in opposite orders, each by more than any stated margin, and it's otherwise too close to tell if one is within that margin. Signs are counted likewise. A percentage is null where the mean size is within the margin. Agreement between methods doesn't show that they're right.", "quantities": [{"quantity": "the adsorption energy, in eV", "methods_and_checks": ["Plane-wave PAW DFT on slabs in VASP 6.6.1, with no zero-point terms. A learned potential proposed the structures, r²SCAN+rVV10 converged them, and any other method is a single point on those. Where 17 saddles from the same search were set against experiments, mostly for small molecules on silicon and metals, r²SCAN+rVV10's energy from the gas was off by 0.38 eV on average (70% of their mean size), and too low in 16. Against seven measured activation energies of eliminations from silanes, halodisilanes and germanes in the gas, r²SCAN+rVV10 with zero-point terms was off by 0.18 eV on average (8%), and missed our mark on the changes between like reactions (0.28 eV off, or about 100% of their mean size). On those molecules ωB97M-V (7%) and CCSD(T) (5%) met our marks. The highest step of one atom's removal didn't predict the measured activation energies of eight whole etches of Si and SiO₂, and missed our mark. Three of those, all by halogens or their atoms, had a stage for which no path to a stable product was found, and the other five were off by 0.8 eV on average (about 80%). These checks, and any counts of repeated searches, are from calculations in our DFT code, another code. The quickest 26 of 28 steps that were searched afresh in both codes had the same sort of outcome, though in one a search found only a part of the path. Their r²SCAN+rVV10 barriers and other energies differed by a mean 0.018 eV (under 2%), and by at most 0.05 eV but for two reaction energies (0.13 and 0.28 eV), whose searches probably found different products. The other 2 weren't compared. RPBE has no dispersion term, so can put a state that dispersion binds, as it does a large adsorbed molecule, far too high. The methods' agreement is therefore also counted without it. A value “on a cluster” is a hybrid's on the slab, corrected to the named method on a cluster that is cut from it, and so isn't independent of that hybrid's."], "agreement": {"margin": 0.03, "all methods but RPBE and ωB97M-V on a cluster": {"on_each_pair's_order": {"agree": 1, "disagree": 0}}, "all methods": {"on_each_pair's_order": {"agree": 1, "disagree": 0}}, "HSE06-D3(BJ) against r²SCAN+rVV10": {"on_each_pair's_order": {"agree": 1, "disagree": 0}, "mean_difference": 0.025, "mean_absolute_difference_as_percent_of_the_mean_size": 5.4}, "rev-vdW-DF2 against r²SCAN+rVV10": {"on_each_pair's_order": {"agree": 1, "disagree": 0}, "mean_difference": 0.025, "mean_absolute_difference_as_percent_of_the_mean_size": 5.4}, "RPBE against r²SCAN+rVV10": {"on_each_pair's_order": {"agree": 1, "disagree": 0}, "mean_difference": 0.255, "mean_absolute_difference_as_percent_of_the_mean_size": 55.4}, "ωB97M-V on a cluster against r²SCAN+rVV10": {"on_each_pair's_order": {"agree": 1, "disagree": 0}, "mean_difference": 0.03, "mean_absolute_difference_as_percent_of_the_mean_size": 6.5}}}, {"quantity": "the reaction energy, in eV"}]}